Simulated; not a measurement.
{"formula": "Co2Sn3S3", "space_group": "R-3", "property": "orbital make-up of the electronic states", "method": {"name": "r²SCAN, with Löwdin's projections of the states", "program": "our DFT code", "known_error": "In our tests on 61 crystals, our DFT code and VASP agreed within 0.05 eV on a centre and 1 point on a share nine times in ten, but another choice of orbitals often changes a share by 10 to 60% of itself, and typically moves a centre by 0.1 eV, or by 0.3 for an early metal's d and 0.7 for a metal's p."}, "notes": ["Our DFT code projects the states on free atoms' orbitals, made orthogonal by Löwdin's method, and our own script averages over energy, so counts and shares are approximate.", "A shell's centre is the mean energy of the middle 80% of its filled states, over all its element's atoms, and its marks are the means around their 10% and 90% points. Its count includes its share of the bonds, so a formally empty shell has one too.", "Energies are from the valence-band top, and states are counted down to −12 eV, or −17 for Sn 5s, Sn 5p and S 3p. A shell may have gaps between its marks, so its centre is a mean and needn't be a level. Weight in a distant band can pull a mark far out, and the centre too.", "The shares of the highest filled and the lowest empty state are means over any states that are degenerate with them. Those within 0.3 eV can differ, since a flatter band nearby can outweigh that state.", "The rest of the states lies in shells that aren't named, such as most elements' outer s, or in no orbital, as between the atoms. Most metals' empty p shells aren't projected on, so their neighbours' counts and shares take in part of that weight.", "These states are calculated without spin–orbit coupling, which would split Sn 5p."], "structure": {"cell": {"a": 11.955, "c": 14.602}, "sites": [["Co", "6c", 0, 0, 0.2379], ["Co", "18f", -0.0003, 0.4944, 0.2372], ["Sn", "18f", 0.0106, 0.1714, 0.3399], ["Sn", "18f", 0.0617, 0.6058, 0.6059], ["S", "18f", 0.0114, 0.1744, 0.834], ["S", "18f", 0.0545, 0.6053, 0.1044]], "relaxed_in": "r²SCAN", "starting_structure": "a calculated one from the Alexandria database"}, "values": {"filled_shells": {"Co 3d": {"electrons_per_atom": 8.0, "centre_eV": -1.67, "lower_mark_eV": -4.0, "upper_mark_eV": -0.8}, "Sn 5s": {"electrons_per_atom": 1.5, "centre_eV": -7.14, "lower_mark_eV": -10.2, "upper_mark_eV": -2.9}, "Sn 5p": {"electrons_per_atom": 2.2, "centre_eV": null, "lower_mark_eV": null, "upper_mark_eV": -1.0}, "S 3p": {"electrons_per_atom": 4.5, "centre_eV": -4.28, "lower_mark_eV": -7.1, "upper_mark_eV": -1.7}}, "shares_within_0.3_eV_of_the_valence_band_top_percent": {"Co 3d": 34, "S 3p": 30, "Sn 5p": 26, "Sn 5s": 2, "the rest": 8}, "shares_within_0.3_eV_of_the_conduction_band_bottom_percent": {"Co 3d": 49, "Sn 5p": 18, "S 3p": 14, "Sn 5s": 10, "the rest": 9}, "shares_of_the_highest_filled_state_percent": {"S 3p": 38, "Co 3d": 29, "Sn 5p": 25, "the rest": 7}, "shares_of_the_lowest_empty_state_percent": {"Co 3d": 57, "Sn 5s": 13, "Sn 5p": 10, "S 3p": 9, "the rest": 11}}, "ground_state": {"method": "r²SCAN", "program": "our DFT code", "energy_above_hull_meV_per_atom": 0, "magnetic_order": "none"}, "notes_on_the_results": {"notes": ["Part of Sn 5p lies far down, among the s bands, which pull its lower mark down to −11.0 eV, and can pull its centre too, which comes out at −3.90 eV, so neither is given as a value.", "The remaining notes are on the crystal's structure and ground state.", "At its size, the gap in r²SCAN is typically 20 to 40% too narrow, by our tests, and can be under half the real one."]}, "run_times": {"this_property": ["Our DFT code, r²SCAN single point with density of states (32 atoms, 4×4×4 k-mesh, 7×7×7 k-mesh for the density of states): 76 s on 16 vCPUs (AMD EPYC)."]}}